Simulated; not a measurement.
{"formula": "VAu8", "space_group": "I4/mmm", "property": "magnetocrystalline anisotropy and orbital moments", "method": {"name": "r²SCAN with spin–orbit coupling, in the projected form, by second variation, summed by tetrahedra", "program": "dft", "known_error": "On 20 ferromagnetic metals in our tests, given their measured structures and orders, it had the measured easy direction for 16 and the anisotropy constant within a factor of two for 10, but another order can reverse its sign. r²SCAN has no unique form for spins that can tilt. On 60 random magnets with small cells, in the DFT code but with smearing, older PAW data and coarser k-meshes, the spin–orbit part in its multicollinear form, which we trust less, differed from the projected form's by a median of 21%, and had the other sign for 6. In the projected form, second variation came within 10% of self-consistent runs for 56 of the 58 of those that had both."}, "notes": ["These values belong to the calculated collinear order, which may well not be the real one, and another order would have others.", "The anisotropy is for 0 K, and includes the dipolar energy. We haven't tested the orbital moments against measurements.", "The remaining notes are on the crystal's structure and ground state.", "r²SCAN can give a metal moments that are too large, or that the real one lacks, and can choose the wrong order."], "caution": "Some of these results are doubtful; see the notes after them.", "values": {"anisotropy_constant_MJ_per_m3": 0.11, "anisotropy_energy_meV_per_magnetic_atom": 0.1, "easy_axis": "a", "hard_axis": "[0 0.38 1]", "direction_is_clear_of_the_k_point_error": false, "orbital_moments_μB": {"spins along a": {"V": 0.061}, "spins along [0 −0.54 1]": {"V": 0.034}}}, "structure": {"cell": {"a": 8.854, "c": 3.989}, "sites": [["V", "2a", 0, 0, 0], ["Au", "8h", 0.3377, 0.3377, 0], ["Au", "8i", 0.33, 0, 0]], "relaxed_in": "r²SCAN", "starting_structure": "a calculated one, made by putting other elements into a structure from the Materials Project or the Crystallography Open Database and relaxing it with the learned potential PET-OMat"}, "ground_state": {"method": "r²SCAN", "program": "dft", "energy_above_hull_meV_per_atom": 40, "magnetic_order": "antiferromagnetic", "kind_of_order_is_decided_in_this_method": false}, "notes_on_the_results": {"notes": ["In the calculated order, spins are opposed in all of the V–V pairs at 3.99 Å. The real crystal's pattern can be another.", "Spin–orbit coupling is added to the collinear state by second variation. In r²SCAN the spin moments within atomic spheres are V ±2.52 μB.", "The easiest direction comes out as a. Spins along [0 −0.54 1] cost 0.103 meV per magnetic atom more, and along [0 0.38 1], the hardest, 0.837. The barrier between the first two is K = 0.106 MJ/m³, to within about 0.058 from the k-points and how they are summed. K is too near its error, so which direction is easier isn't settled. The order has less symmetry than the crystal, and this is for the domain whose spins are reversed by the shortest step along [1 1 −1] and kept by that along [111].", "In meV per magnetic atom, the energy along [0 −0.54 1] less that along a is made of −0.020 from spin–orbit coupling in second variation with smearing, +0.113 from removing the smearing and +0.009 from the dipolar fields between the atoms (without a sample's shape). Half the change in each element's spin–orbit energy is V −0.190, Au +0.203. That splits what two elements cause together equally between them, and would add up to the first part if second order were exact. The shares leave out what removing the smearing adds, so they are at best a rough guide to which element causes the anisotropy.", "Orbital moments are means over a site's atoms, projected on orthogonalised (Löwdin) atomic orbitals, in second variation, and positive where parallel to the atom's spin.", "The elements' parts nearly cancel, so second variation may be far off a self-consistent result.", "The dipolar part is summed over the spin density of the run without spin–orbit coupling. It leaves out each atom's field on itself, taking an atom to be all the points that lie nearest to it.", "In its projected form, r²SCAN sees the spin density only along the direction that is being tested, so a tilt of the spins away from that direction has no exchange field.", "The finest k-mesh has 3,969 points. The directions' energies are summed on it by tetrahedra, which have no smearing but converge more slowly with the k-mesh. The density, the spin and orbital moments and the elements' shares have a Gaussian smearing of 0.1 eV. The PAW data and the cutoff, of 462 eV, are the defaults of the DFT code.", "The remaining notes are on the crystal's structure and ground state.", "The magnetic order is undecided, since the lowest states are too close to rank with confidence."]}, "run_times": {"this_property": ["r²SCAN single point (18 atoms, 147 k-points, spin-polarised): 1.8 min on 16 vCPUs (Intel Xeon).", "NumPy and SciPy, dipolar sum over the spin density: 12 s on 16 vCPUs (Intel Xeon).", "r²SCAN single point with force-theorem magnetic anisotropy, continued from the converged state, 2 runs (18 atoms, 147 k-points, spin-polarised): 23 min (3,969-point k-mesh for the non-self-consistent bands) and 35 min (1,176-point k-mesh for the non-self-consistent bands) on 16 vCPUs (Intel Xeon).", "Together these used 16 vCPU-hours."]}}